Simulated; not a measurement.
{"reaction": "Ta(OMe)5 → TaH(OMe)4 + HCHO", "what": "β-Hydride elimination from OMe in pentamethoxotantalum, in the gas", "ligands": {"OMe": "methoxo"}, "about": "Each species is calculated as one uncharged molecule in vacuum, in its lowest form found, whatever its form in a real solid, liquid or vapour. Molecules are chosen to fill series, and some have never been made.", "series": ["β-Hydride elimination from OMe in M(OMe)5, in the gas", "β-Hydride elimination from X in TaX5, in the gas", "β-Hydride elimination from OMe in Ta(OMe)Z4, in the gas"], "method": {"program": "The DFT code, in Gaussian basis sets, with all electrons and scalar relativity (X2C).", "structures": "Shapes, conformers and spins were searched with the learned potential OrbMol-v2. The lowest few of each spin were then relaxed in PBE0-D3(BJ), which also gave the harmonic vibrations. That used x2c-TZVPPall on C and H, and the energies' basis on other atoms.", "energies": "Single points on those structures, each with a search for lower electronic states, in x2c-TZVPPall (quadruple zeta from K on) with added diffuse functions, and with no counterpoise correction. Open shells are unrestricted, and so is a singlet where that lowers it. Each species has the spin that is lowest in ωB97M-V, which is the main method. ωB97M(2) is a double hybrid.", "CCSD(T)": "On restricted Hartree–Fock orbitals, in x2c-TZVPPall, plus MP2's change on going to x2c-QZVPPall with added diffuse functions. Hf to Hg instead have cc-pwCVTZ-PP and cc-pwCVQZ-PP, with core potentials. The valence is correlated, with any shells just under it, and the rest is frozen. It isn't extrapolated to a complete basis.", "thermal_terms": "An ideal gas at 1 bar, of rigid rotors with PBE0-D3(BJ)'s unscaled harmonic vibrations. The entropy of modes under about 100 cm⁻¹ is damped by Grimme's formula. Only one conformer counts, so entropies and free energies of floppy molecules are rough. All the methods share these terms, and the spin–orbit shift.", "charges_and_bond_orders": "Intrinsic charges and spin populations come from the DFT code's own form of intrinsic atomic orbitals, and bond orders are Wiberg–Mayer indices in similar orbitals.", "spin_orbit_coupling": "Its shift is that of self-consistent two-component PBE0, in a triple-zeta basis with spin–orbit core potentials on heavy atoms. A light degenerate radical has its first-order lowering instead, and a free F, Cl or Br atom has its hydride's shift plus that lowering (an atom's from the DFT code's built-in PBE atom)."}, "check_against_measurements": "This kind of step is unchecked, as the check had no such case. On 16 measured enthalpies of reductive elimination (of H2, CH4, SiH4 or a halogen, mostly from groups 13 and 14), ωB97M-V is off by a mean of 11 kJ/mol (3.7%), and passes the marks that were set beforehand.", "check_of_the_search": "Of 139 random reactions that were searched again, with 2.5 times the effort and other random starts, 0 of 263 species and 2 of 32 saddles came out over 4 kJ/mol lower. The largest fall in a barrier was 41 kJ/mol (13%). The reaction enthalpies moved by a mean of 0.1 kJ/mol (0.04%). That leaves out 1 whose repeat hadn't ended.", "products_less_reactants": {"enthalpy_at_298_K_kJ_per_mol": {"ωB97M-V": 213.0, "PBE0-D3(BJ)": 219.2, "r²SCAN-D4": 223.4, "ωB97M(2)": 213.8, "CCSD(T)": 217.3}, "agreement": "The 5 values agree on its sign. They span 10 kJ/mol, or 5% of ωB97M-V's.", "its_parts_kJ_per_mol": {"ωB97M-V electronic energy": 232.0, "spin–orbit shift": -0.4, "PBE0-D3(BJ) zero-point energy": -20.3, "heating to 298 K": 1.7}, "PBE0-D3(BJ)_entropy_at_298_K_J_per_mol_K": 155, "ωB97M-V_Gibbs_energy_at_1_bar_kJ_per_mol": {"298 K": 167, "500 K": 134, "700 K": 103}, "D3(BJ)_dispersion's_part_of_PBE0's_value_kJ_per_mol": 10.4}, "barrier": {"path": "One step, in the reactant's spin, in which a hydrogen moves from the ligand's β carbon to the centre, through a four-membered ring. No other mechanism was searched, and one may be faster.", "search": "It's the lowest found in 56 tries with the learned potential OrbMol-v2, refined in PBE0-D3(BJ). Only the potential's own saddle, which lies close by, was followed downhill to both sides.", "check_against_measurements": "This reaction counts as unchecked, as the check had too few cases like it. A check on 9 measured activation energies (of β-hydride elimination from alkyls of B, Al and Ga, and of the decay of SiH4, Si2H6 and GeH4) missed its marks, as only 5 gave a saddle in PBE0. With ωB97M-V added for such saddles, 9 of the same cases give one, and ωB97M-V is off by a mean of 10 kJ/mol (6.3%), and most on Si2H6, whose saddle lies under its products. Its changes between like molecules are 83% off, and too few are clear for a verdict.", "notes": ["In enthalpy the saddle lies below the separate products, so parting those takes more than this barrier."], "from_the_separate_reactants_to_the_saddle_without_tunnelling": {"enthalpy_at_298_K_kJ_per_mol": {"ωB97M-V": 199.6, "PBE0-D3(BJ)": 208.4, "r²SCAN-D4": 204.8, "ωB97M(2)": 199.8, "CCSD(T)": 204.7}, "agreement": "The 5 values agree on its sign. They span 9 kJ/mol, or 4% of ωB97M-V's.", "its_parts_kJ_per_mol": {"ωB97M-V electronic energy": 215.4, "spin–orbit shift": -0.2, "PBE0-D3(BJ) zero-point energy": -15.2, "heating to 298 K": -0.3}, "PBE0-D3(BJ)_entropy_at_298_K_J_per_mol_K": 5, "ωB97M-V_Gibbs_energy_at_1_bar_kJ_per_mol": {"298 K": 198, "500 K": 198, "700 K": 197}, "D3(BJ)_dispersion's_part_of_PBE0's_value_kJ_per_mol": -2.5}, "saddle_in_PBE0-D3(BJ)": {"imaginary_wavenumber_cm⁻¹": 269, "breaking": [{"bond": "C–H", "length_Å": 2.327, "order": 0.06}, {"bond": "Ta–O", "length_Å": 2.492, "order": 0.18}], "forming": [{"bond": "Ta–H", "length_Å": 1.834, "order": 0.66}], "moving_hydrogen's_intrinsic_charge_e": -0.36, "centre's_intrinsic_charge_e": 1.68, "atoms_Å": "Ta 0.000 0.000 0.000; C 2.301 -0.156 2.127; O 1.649 -0.275 0.908; H 1.585 -0.119 2.954; H 2.906 0.757 2.147; H 2.971 -1.008 2.280; C 0.243 -3.037 -0.072; O -0.441 -1.818 -0.123; H -0.371 -3.773 0.452; H 1.198 -2.929 0.452; H 0.435 -3.400 -1.085; C 1.358 1.523 -2.385; O 0.752 0.498 -1.667; H 1.644 1.151 -3.373; H 0.672 2.366 -2.517; H 2.254 1.884 -1.873; C -2.983 0.941 0.276; O -1.759 0.658 -0.312; H -3.701 0.145 0.057; H -3.388 1.880 -0.118; H -2.891 1.023 1.366; C -0.008 2.728 1.319; O 0.653 2.378 0.365; H -1.099 2.621 1.345; H -0.467 0.480 1.708; H 0.469 3.226 2.180"}}, "rates": {"method": "Transition-state theory for this one path, with no tunnelling or recrossing. It's capped where the step or its reverse would outrun the collisions of hard spheres 5 Å across. It's the forward rate alone, in the high-pressure limit, so a small molecule at a reactor's pressure can be far slower, and a surface far faster. The rates aren't checked against measurements, and an error of 10 kJ/mol changes one 8-fold at 300 °C. The methods share their entropies, whose error can be tenfold too, and isn't in the spread.", "200 °C": {"log10_of_the_rate_per_s": {"ωB97M-V": -8.8, "PBE0-D3(BJ)": -9.8, "r²SCAN-D4": -9.4, "ωB97M(2)": -8.8, "CCSD(T)": -9.4}, "spread_across_methods_in_powers_of_ten": 1.0, "in_ωB97M-V": {"set_by": "the saddle", "ΔH_kJ_per_mol": 199, "log10_of_the_prefactor_of_exp(−ΔH/RT)_per_s": 13.2}}, "300 °C": {"log10_of_the_rate_per_s": {"ωB97M-V": -4.9, "PBE0-D3(BJ)": -5.7, "r²SCAN-D4": -5.4, "ωB97M(2)": -4.9, "CCSD(T)": -5.4}, "spread_across_methods_in_powers_of_ten": 0.8, "in_ωB97M-V": {"set_by": "the saddle", "ΔH_kJ_per_mol": 199, "log10_of_the_prefactor_of_exp(−ΔH/RT)_per_s": 13.2}}, "400 °C": {"log10_of_the_rate_per_s": {"ωB97M-V": -2.2, "PBE0-D3(BJ)": -2.9, "r²SCAN-D4": -2.6, "ωB97M(2)": -2.2, "CCSD(T)": -2.6}, "spread_across_methods_in_powers_of_ten": 0.7, "in_ωB97M-V": {"set_by": "the saddle", "ΔH_kJ_per_mol": 199, "log10_of_the_prefactor_of_exp(−ΔH/RT)_per_s": 13.2}}}, "species": [{"species": "Ta(OMe)5", "name": "pentamethoxotantalum", "formula": "C5H15O5Ta", "spin": "singlet", "starts_relaxed": {"by the learned potential": 40, "by DFT, until clearly higher": 1}, "in_PBE0-D3(BJ)": {"bonds_to_the_centre": [{"ligand": "OMe", "count": 3, "distances_Å": {"Ta–O": 1.904}, "bond_order": 0.92, "relaxed_force_constant_N_per_m": 350, "ligand's_intrinsic_charge_e": -0.35}, {"ligand": "OMe", "count": 1, "distances_Å": {"Ta–O": 1.887}, "bond_order": 0.95, "relaxed_force_constant_N_per_m": 383, "ligand's_intrinsic_charge_e": -0.35}, {"ligand": "OMe", "count": 1, "distances_Å": {"Ta–O": 1.918}, "bond_order": 0.88, "relaxed_force_constant_N_per_m": 325, "ligand's_intrinsic_charge_e": -0.38}], "angles_degrees": {"O–Ta–O": [86, 87, 89, 90, 92, 95, 118, 119, 123, 172]}, "centre's_charge_e": {"intrinsic": 1.85, "Bader": 3.02}, "dipole_moment_D": 0.89, "highest_filled_level_eV": -7.66, "orbital_gap_eV": 7.36, "zero_point_energy_kJ_per_mol": 549.5, "entropy_at_298_K_J_per_mol_K": 581, "strongest_harmonic_infrared_bands_[cm⁻¹,km/mol]": [[1147, 680], [1176, 449], [1187, 394], [1192, 278], [3017, 293]], "atoms_Å": "Ta 0.000 0.000 0.000; C 2.326 -1.004 1.881; O 1.570 -0.782 0.740; H 2.139 -2.003 2.288; H 2.079 -0.262 2.649; H 3.392 -0.925 1.646; C -0.458 -3.018 0.269; O -0.843 -1.714 -0.057; H -0.997 -3.358 1.159; H 0.617 -3.080 0.463; H -0.705 -3.690 -0.558; C 0.471 1.318 -2.729; O 0.843 0.638 -1.564; H 0.648 0.682 -3.600; H -0.587 1.595 -2.697; H 1.074 2.224 -2.833; C -3.064 0.411 -0.578; O -1.705 0.696 -0.536; H -3.591 0.889 0.255; H -3.226 -0.671 -0.516; H -3.500 0.779 -1.511; C -0.883 2.140 2.018; O -0.048 1.123 1.544; H -0.302 3.054 2.171; H -1.690 2.352 1.310; H -1.320 1.846 2.976"}}, {"species": "TaH(OMe)4", "name": "hydridotetramethoxotantalum", "formula": "C4H13O4Ta", "spin": "singlet", "starts_relaxed": {"by the learned potential": 32, "by DFT, until clearly higher": 2}, "in_PBE0-D3(BJ)": {"bonds_to_the_centre": [{"ligand": "H", "count": 1, "distances_Å": {"Ta–H": 1.778}, "bond_order": 0.8, "relaxed_force_constant_N_per_m": 183, "ligand's_intrinsic_charge_e": -0.3}, {"ligand": "OMe", "count": 3, "distances_Å": {"Ta–O": 1.901}, "bond_order": 0.94, "relaxed_force_constant_N_per_m": 371, "ligand's_intrinsic_charge_e": -0.35}, {"ligand": "OMe", "count": 1, "distances_Å": {"Ta–O": 1.879}, "bond_order": 1.0, "relaxed_force_constant_N_per_m": 422, "ligand's_intrinsic_charge_e": -0.3}], "angles_degrees": {"H–Ta–O": [80, 82, 118], "O–Ta–O": [93, 96, 124, 162]}, "centre's_charge_e": {"intrinsic": 1.66, "Bader": 2.83}, "dipole_moment_D": 1.57, "highest_filled_level_eV": -7.36, "orbital_gap_eV": 7.04, "zero_point_energy_kJ_per_mol": 459.1, "entropy_at_298_K_J_per_mol_K": 518, "strongest_harmonic_infrared_bands_[cm⁻¹,km/mol]": [[1146, 339], [1162, 191], [1193, 908], [1808, 273], [3016, 382]], "atoms_Å": "Ta 0.000 0.000 0.000; H -0.918 0.503 -1.438; C 0.225 -2.034 -2.410; O 0.399 -1.453 -1.159; H 1.190 -2.147 -2.914; H -0.226 -3.026 -2.309; H -0.426 -1.416 -3.035; C 3.061 -0.063 -0.144; O 1.815 0.519 0.118; H 3.681 0.644 -0.702; H 2.952 -0.980 -0.732; H 3.570 -0.302 0.793; C -1.467 2.759 0.529; O -0.702 1.609 0.671; H -2.266 2.772 1.277; H -0.843 3.645 0.673; H -1.917 2.803 -0.467; C -0.903 -2.493 1.536; O -0.863 -1.123 1.254; H -0.470 -3.077 0.719; H -1.941 -2.802 1.682; H -0.349 -2.704 2.455"}}, {"species": "HCHO", "name": "formaldehyde", "formula": "CH2O", "smiles": "C=O", "spin": "singlet"}], "run_times": ["search over shapes, conformers and spins, with the learned potential OrbMol-v2, 3 runs (4 to 26 atoms): 12 to 516 s each on 4 vCPUs (AMD EPYC, Intel Xeon).", "PBE0-D3(BJ) relaxations and vibrations, in the DFT code (26 atoms): 207 s on 16 vCPUs (AMD EPYC).", "single points in four functionals, with PBE0's charges and bond orders, in the DFT code, 2 runs (26 atoms): 91 to 151 s each on 16 vCPUs (AMD EPYC).", "PBE0-D3(BJ) relaxations and vibrations, in the DFT code (22 atoms): 384 s on 8 vCPUs (AMD EPYC).", "single points in four functionals, with PBE0's charges and bond orders, in the DFT code (22 atoms): 117 s on 8 vCPUs (AMD EPYC).", "PBE0-D3(BJ) relaxations and vibrations, in the DFT code (4 atoms): 8 s on 4 vCPUs (AMD EPYC).", "single points in four functionals, with PBE0's charges and bond orders, in the DFT code (4 atoms): 11 s on 4 vCPUs (AMD EPYC).", "PBE0 single points without and with spin–orbit coupling, in the DFT code, 3 runs (22 to 26 atoms): 12 to 29 s each on 8 vCPUs (AMD EPYC).", "CCSD(T) in a triple-zeta basis, and MP2 in a quadruple-zeta one, in the DFT code, 3 runs (22 to 26 atoms): 27 to 58 s each on one H200.", "PBE0 single points without and with spin–orbit coupling, in the DFT code (4 atoms): 3 s on 4 vCPUs (AMD EPYC).", "CCSD(T) in a triple-zeta basis, and MP2 in a quadruple-zeta one, in the DFT code (4 atoms): 4 s on 4 vCPUs (AMD EPYC).", "search for the saddle point, with the learned potential OrbMol-v2 (26 atoms): 2,073 s on 4 vCPUs (AMD EPYC).", "PBE0-D3(BJ) saddle search and vibrations, in the DFT code (26 atoms): 622 s on 16 vCPUs (Intel Xeon)."]}